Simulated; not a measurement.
{"formula": "Cd2ZnTe2Se", "space_group": "Cmc2_1", "property": "point defect", "of": {"defect": "F on Te's site"}, "method": {"name": "r²SCAN+rVV10 supercell at one k-point, searched from several starting structures in PBEsol, corrected for its size, and set against HSE06's band edges", "program": "VASP 6.6.1, with our DFT code for the band edges and the permittivity, and pydefect 0.10.1 for the correction", "known_error": "Twenty donors' levels were 0.15 eV from measured ones on average, but the seven deeper than 0.1 eV were 0.4 off and the worst 1.4; formation energies were 0.5 eV off for Schottky and Frenkel pairs, nearly all in halides, and a like calculation of neutral oxygen vacancies was 0.8 eV off."}, "notes": ["Charges from +1 to −3 were calculated, in a supercell of 48 atoms whose images lie 10.4 Å apart. There, at one mean-value k-point, away from Γ, VASP relaxed 19 defect structures with PBEsol, and then, with r²SCAN+rVV10, the best at each charge that the defect held. A relaxation stops, often at its first step in the second functional, once it is predicted to gain under 4 meV more in the first or 8 meV in the second, and that gain is counted. One that runs out of steps may have up to 50 meV left. The size correction (after Kumagai and Oba) uses a static permittivity of 10.0 to 10.5 by axis.", "F₂ is taken as no richer than at 1000 K and 1 bar, and all else is at 0 K.", "The remaining notes are on the crystal's structure and ground state.", "The gap in r²SCAN+rVV10 is typically 20 to 30% too narrow, by our tests.", "With spin–orbit coupling a gap in r²SCAN+rVV10 is usually too narrow, so it needn't be nearer the real one than the gap without."], "caution": "Some of these results are doubtful; see the notes after them.", "structure": {"cell": {"a": 13.283, "b": 7.594, "c": 7.158}, "sites": [["Cd", "8b", 0.1564, 0.1779, 0], ["Zn", "4a", 0, 0.3558, 0.4768], ["Te", "8b", 0.1562, 0.1794, 0.6063], ["Se", "4a", 0, 0.3562, 0.1321]], "relaxed_in": "r²SCAN+rVV10", "starting_structure": "a calculated one from the Alexandria database"}, "values": {"host_band_gap_eV": 1.75, "stable_charges": [1, -1], "transition_levels": [{"charges": "+1/-1", "above_valence_band_eV": 1.17, "below_conduction_band_eV": 0.58}], "formation_energy_with_fermi_level_at_valence_band_top_eV": {"+1": 0.37, "0": 1.91, "-1": 2.71, "-2": 5.4}, "formation_energy_with_fermi_level_in_mid_gap_eV": 1.25, "growth_for_these_energies": {"favours_the_defect": "most", "chemical_potentials_from_elements_at_0_K_eV": {"F": -3.83, "Te": -1.03}, "in_equilibrium_with": ["the phases into which the crystal would decompose, in its place", "elemental Cd", "solid CdTe from the Materials Project", "solid ZnSe from the Materials Project", "solid CdSe from the Materials Project", "solid ZnF₂ from the Materials Project"]}, "capture_of_a_carrier": {"charge_before": 0, "captures": "electron", "zero_phonon_line_eV": 0.94, "relaxation_energy_eV": 0.8, "mean_phonon_energy_meV": 10, "huang_rhys_factor": 83.7, "classical_barrier_to_nonradiative_capture_eV": 0.01, "emission_peak_if_radiative_eV": null, "emission_width_at_300_K_eV": null}}, "ground_state": {"method": "r²SCAN+rVV10", "program": "our DFT code", "energy_above_hull_meV_per_atom": 30, "magnetic_order": "none"}, "notes_on_the_results": {"notes": ["Aligned by the mean electrostatic potential, HSE06's valence-band top lies 0.24 eV below r²SCAN+rVV10's, and its conduction-band bottom 0.19 eV above r²SCAN+rVV10's, whose gap is 1.31 eV with the supercell's settings. These values leave out spin–orbit coupling, which narrows the ground state's gap by 0.20 eV. Unless it is said below, a deep level stays put while those edges move, so its depth changes by that edge's shift.", "The level (+1/−1) takes more than one electron at once (negative U), and there the charge 0 lies 0.36 eV higher.", "At a charge of +1, it has 1 Zn at 1.98 Å and 1 Cd at 2.26 Å, where Te had 1 Zn at 2.64 Å and 3 Cd at 2.82 Å (of which 2 Cd are now 3.71 to 3.98 Å away), and lies 0.8 Å off the site. At a charge of −1, it has 1 Zn at 1.94 Å and 3 Cd at 2.42 to 2.97 Å, where Te had 1 Zn at 2.64 Å and 3 Cd at 2.82 Å, and lies 1.1 Å off the site, and one Cd atom has moved 1.2 Å towards the defect's site.", "These energies put the crystal 30 meV per atom above its competing phases of other formulas, which is within the functional's error, so it is taken as level with them, which narrows the chemical potentials' range or fixes them.", "At a charge of 0 the defect can capture an electron from the conduction-band bottom, which frees 0.94 eV. The atoms then move, by 12.7 amu^½ Å in mass-weighted distance, and give 0.80 eV to phonons, so the emission peaks at 0.15 eV. Of that relaxation, 0.06 eV is the correction for the cell's size, mostly for the ions' polarisation beyond it. The motion and its forces are only those within the cell. By the forces that set off that motion, the phonons' mean energy is 10 meV, and so the Huang–Rhys factor is 84. That makes the band 0.20 eV wide at half its height in the cold, and 0.48 eV at 300 K. The two states' parabolas cross 0.01 eV up, which is the classical barrier to capture without light. Any error in HSE06's gap passes into these energies. This capture is at the level (0/−1), 0.81 eV above the valence-band top and 0.94 eV below the conduction-band bottom. That isn't among the levels above, since the state at a charge of 0 misses being stable by 0.36 eV where it comes nearest. In that state, with one unpaired electron and 42% of the atoms' spin on two Cd and one Te, it has 1 Zn at 2.00 Å and 3 Cd at 2.34 to 2.79 Å, where Te had 1 Zn at 2.64 Å and 3 Cd at 2.82 Å, and lies 0.6 Å off the site. Stiff modes rule the phonons' mean energy, so the Huang–Rhys factor is a lower bound. By these energies so much of what the capture frees goes to phonons that it would hardly give light, so its peak and width are only for information. In our tests in GaN, this method's emission peaks were 0.15 to 0.9 eV too low.", "With the Fermi level at the valence-band top, the formation energy is 7.77 eV at a charge of −3. By these runs that charge is never stable, and in a larger cell the defect may not keep it.", "At a charge of −2, where it isn't stable, the last carriers may be the band's own, which only so small a cell holds near the defect. Only the nearest neighbours are listed, so longer bonds may be left out."]}, "run_times": {"this_property": ["Our DFT code, r²SCAN single point, 2 runs (12 atoms): 11 s (36 k-points) and 20 s (120 k-points) on 4 vCPUs (AMD EPYC 9R45).", "Our DFT code, r²SCAN single point with band energies, 3 runs (12 atoms): from 31 s (64 k-points, bands at 4 k-points) to 43 s (36 k-points, bands at 51 k-points) on 4 vCPUs (Intel Xeon), summing to 1.9 min.", "Our DFT code, HSE06 single point (12 atoms, 48 k-points): 3.2 min on 16 vCPUs (AMD EPYC).", "Our DFT code, r²SCAN DFPT Γ-point phonons, permittivity and Born charges with their ground state (12 atoms, 72 k-points, 6×6×6 k-mesh for the density and further k-points of its own for the field's response): 3.8 min on 16 vCPUs (Intel Xeon).", "pydefect, finite-size charge corrections, 23 runs: 2 to 3 s each on 4 vCPUs, summing to 56 s.", "Its runs, timed or not, include those on the perfect crystal, and any on an element, but not those behind its hull of competing phases."]}}